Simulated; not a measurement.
{"formula": "K2TlMnCl8", "space_group": "P-1", "property": "relaxed structure and formation energy", "method": {"name": "r²SCAN+U+rVV10 (U = 1.7 eV on Mn)", "program": "dft", "known_error": "On oxides and halides with a U in our tests, it missed measured formation enthalpies by 0.03 eV per atom and volumes by 2% on average. Its competing phases and elements may have used any of our builds. Put on one zero, their energies agreed within 0.13 meV per atom in nine of ten, but about one magnetic run in fifty ended in another state."}, "notes": ["A learned potential took the relaxation's first steps, and DFT finished it. No distortion of lower symmetry was looked for, except any that an order of spins or orbitals brings, so the crystal may be unstable against one.", "The values with spin–orbit coupling rest on a further run, with no atom moved and the spins started along c. All the others leave it out.", "The hull is built from a list of measured and predicted phases of these elements, in the same method. Most of those were relaxed by a learned potential and then loosely by DFT, which in a few left the potential's cell as it was.", "The energies of the metals with a U, and of O₂, F₂ and Cl₂, each have a shift that is fitted to measured formation enthalpies.", "A label such as Cl1 counts that element's sites, in the structure's order.", "The formation energy is relative to bcc K, hcp Tl, Mn's fitted energy and Cl₂'s fitted energy.", "Our list of phases has no other structure of this formula, so none was compared.", "In our tests on five chlorides and bromides, the gap in r²SCAN with a U was up to 1.5 eV too narrow.", "r²SCAN+U+rVV10 can choose the wrong magnetic order, or give one to a crystal that really has none."], "caution": "Some of these results are doubtful; see the notes after them.", "structure": {"cell": {"a": 6.665, "b": 7.2, "c": 7.806, "alpha": 75.06, "beta": 72.34, "gamma": 71.24}, "sites": [["K", "2i", 0.4083, 0.3575, 0.3142], ["Tl", "1a", 0, 0, 0], ["Mn", "1b", 0, 0, 0.5], ["Cl", "2i", 0.152, 0.6666, 0.5632], ["Cl", "2i", 0.1839, 0.6427, 0.02], ["Cl", "2i", 0.2565, 0.0244, 0.2121], ["Cl", "2i", 0.2522, 0.0682, 0.6659]], "relaxed_in": "r²SCAN+U+rVV10 (U = 1.7 eV on Mn)", "before_relaxation": {"source": "a calculated one from the Alexandria database", "space_group": "P-1", "cell": {"a": 7.025, "b": 7.702, "c": 7.912, "alpha": 75.66, "beta": 73.54, "gamma": 67.66}, "sites": [["K", "2i", 0.3917, 0.3418, 0.3269], ["Tl", "1a", 0, 0, 0], ["Mn", "1b", 0, 0, 0.5], ["Cl", "2i", 0.1814, 0.684, 0.5469], ["Cl", "2i", 0.2174, 0.6585, 0.0127], ["Cl", "2i", 0.2318, 0.0348, 0.2267], ["Cl", "2i", 0.2378, 0.0685, 0.6759]]}}, "values": {"formation_energy_eV_per_atom": -1.463, "energy_above_hull_meV_per_atom": 31, "band_gap_eV": 0.97, "gap_is_direct": false, "least_direct_gap_eV": 1.01, "density_g_per_cm3": 3.1, "volume_Å3_per_atom": 27.72, "magnetic_order": "ferromagnetic", "kind_of_order_is_decided_in_this_method": false, "net_moment_μB_per_formula_unit": 4.0, "formation_energy_with_spin_orbit_eV_per_atom": -1.456, "band_gap_with_spin_orbit_eV": 0.97, "dimensions_of_bonding": 3, "is_polar": false, "nearest_neighbours_Å": {"Mn–Cl": 2.27, "Tl–Cl": 2.45, "K–Cl": 3.07}, "neighbours": {"K": "8 Cl at 3.07 to 3.61 Å", "Tl": "6 Cl (2 at 2.45, 2 at 2.66 and 2 at 2.78 Å) [TlCl₆ octahedron, uneven bonds, angles 79 to 101°]", "Mn": "6 Cl (2 at 2.27, 2 at 2.38 and 2 at 2.63 Å) [MnCl₆ octahedron, uneven bonds]", "Cl1": "1 Mn at 2.27 Å and 3 K (1 at 3.07, 1 at 3.29 and 1 at 3.61 Å)", "Cl2": "1 Tl at 2.45 Å and 2 K at 3.07 and 3.15 Å", "Cl3": "1 Mn at 2.38 Å, 1 Tl at 2.78 Å (Mn–Cl–Tl 98°) and 1 K at 3.23 Å", "Cl4": "1 Mn at 2.63 Å, 1 Tl at 2.66 Å (Mn–Cl–Tl 95°) and 2 K at 3.11 and 3.17 Å"}, "shortest_distances_of_other_pairs_Å": {"Tl–Mn": 3.9}, "lowest_mixture_of_other_formulas": [{"formula": "K2MnCl6", "space_group": "Fm-3m", "share_of_atoms": 0.375, "formation_energy_eV_per_atom": -1.639, "structure_is_from": "the Materials Project"}, {"formula": "KTlCl4", "space_group": "I4_1/a", "share_of_atoms": 0.25, "formation_energy_eV_per_atom": -1.349, "structure_is_from": "the Materials Project"}, {"formula": "KMnCl3", "space_group": "Pnma", "share_of_atoms": 0.208, "formation_energy_eV_per_atom": -1.919, "structure_is_from": "the Materials Project"}, {"formula": "TlCl3", "space_group": "C2/m", "share_of_atoms": 0.167, "formation_energy_eV_per_atom": -0.855, "structure_is_from": "the Materials Project"}], "energy_above_that_mixture_meV_per_atom": 31}, "notes_on_the_results": {"notes": ["The lowest orders that were compared lie within 1 meV per magnetic atom of each other, so in this method the crystal would order only below about 10 K, if at all, unless other pairs of spins couple more strongly.", "Through its 6 Cl, Tl shares edges with 2 Mn. Through its 6 Cl, Mn shares edges with 2 Tl. That count leaves out K.", "The magnetic order is undecided, since the lowest states are too close to rank with confidence.", "The gap depends on the order: in r²SCAN+U+rVV10 and on the same k-points, another state, with opposed spins and no net moment, has a gap that is 0.09 eV wider.", "Occupations of the d shells' natural orbitals, out of 1 for each spin, with U = 1.7 eV on Mn: Mn, majority 1.00 × 3, 0.99, 0.61 and minority 0.25, 0.14, 0.07, 0.06, 0.04.", "The electrons with a U may settle in several states, and this is the lowest that a search found in this cell.", "The band gap is indirect, from the zone-boundary point k = (0, 0, 0.5) to the zone-boundary point k = (0, 0.5, 0). Both edges of the gap belong to the majority spin. The least direct gap within one spin lies at Γ. Here k is in the reciprocal axes of the conventional cell."]}, "run_times": {"relaxation_and_ground_state": ["The learned potential PET-OMat, first guess at the structure, which DFT may not use (12 atoms): 11 s on 4 vCPUs (Intel Xeon).", "r²SCAN+U+rVV10 single point, 23 runs (spin-polarised): from 6 s (12 atoms, 48 k-points, light settings) to 45 s (12 atoms, 144 k-points) on 16 vCPUs, summing to 7.2 min.", "r²SCAN+U+rVV10 single point, 2 runs (12 atoms, 18 k-points, spin-polarised, light settings): 16 to 19 s each on 4 vCPUs (Intel Xeon).", "r²SCAN+U+rVV10 search for the lowest filling of the orbitals, 2 runs (12 atoms, spin-polarised, light settings): 32 s (8 k-points) and 35 s (12 k-points) on 4 vCPUs (Intel Xeon).", "r²SCAN+U+rVV10 relaxation, 2 runs (12 atoms, spin-polarised): 18 s (60 k-points, 2 steps) and 26 s (36 k-points, 8 steps) on 16 vCPUs (Intel Xeon).", "r²SCAN+U+rVV10 single point with band energies, 4 runs (12 atoms, spin-polarised): from 7 s (36 k-points, bands at 19 k-points) to 49 s (144 k-points, bands at 203 k-points) on 16 vCPUs, summing to 1.9 min.", "r²SCAN+U+rVV10+SOC single point with band energies (12 atoms, 36 k-points, bands at 19 k-points): 55 s on 16 vCPUs (Intel Xeon).", "Together these used 3.0 vCPU-hours."]}}